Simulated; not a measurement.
{"formula": "LiAu3Sn4", "space_group": "P6_3mc", "property": "plasma frequency and Fermi velocity", "method": {"name": "r²SCAN", "program": "The DFT code and BoltzTraP2 26.3.1", "known_error": "In our tests on 28 metals, its plasma frequencies missed the measured ones by 13% in the median and were mostly too high, most of all in the magnets Fe and FeSn, at 1.7 and 2.6 times the measured."}, "notes": ["BoltzTraP2 interpolated the bands from 16240 irreducible k-points. The sums over the Fermi surface are at 300 K, without spin–orbit coupling. The plasma frequency is Drude's, unscreened. All electrons are taken to have one mean free path λ, which isn't calculated. Correlations that make electrons heavier are left out."], "structure": {"cell": {"a": 4.521, "c": 20.718}, "sites": [["Li", "2b", "1/3", "2/3", 0], ["Au", "2a", 0, 0, 0.0485], ["Au", "2b", "1/3", "2/3", 0.7283], ["Au", "2b", "1/3", "2/3", 0.8681], ["Sn", "2a", 0, 0, 0.1833], ["Sn", "2a", 0, 0, 0.4176], ["Sn", "2b", "1/3", "2/3", 0.3061], ["Sn", "2b", "1/3", "2/3", 0.5873]], "relaxed_in": "r²SCAN", "starting_structure": "a measured one from the Crystallography Open Database"}, "values": {"plasma_frequency_eV": 4.64, "rms_fermi_velocity_1e5_m_per_s": 8.5, "resistivity_times_mean_free_path_1e-16_ohm_m2": 20.0, "lowest_plasma_frequency_eV": 3.58, "highest_plasma_frequency_eV": 5.09, "resistivity_times_mean_free_path_along_best_axis_1e-16_ohm_m2": 16.5, "resistivity_times_mean_free_path_along_worst_axis_1e-16_ohm_m2": 35.0}, "ground_state": {"method": "r²SCAN", "program": "dft", "energy_above_hull_meV_per_atom": 0, "magnetic_order": "none"}, "notes_on_the_results": {"notes": ["The plasma frequency is 5.09 eV in the ab plane and 3.58 along c, with a root mean square of 4.64. On their own k-mesh, these sums have 0.26 states per eV and atom at the Fermi level.", "The resistivity times λ is 16.5 × 10⁻¹⁶ Ω m² in the ab plane and 35.0 along c, with a harmonic mean of 20.0."]}, "run_times": {"this_property": ["r²SCAN single point with band energies, 41 runs (16 atoms, 162 k-points): from 15 s (bands at 28 k-points) to 2.0 min (bands at 855 k-points) on 16 vCPUs (AMD EPYC), summing to 63 min.", "BoltzTraP2, band interpolation and Boltzmann transport, 6 runs (16 atoms, 13 bands): from 7 s (28 irreducible k-points) to 52 s (2,100 irreducible k-points) on 4 vCPUs (AMD EPYC), summing to 1.8 min.", "BoltzTraP2, band interpolation and Boltzmann transport, 2 runs (16 atoms, 13 bands): 3.9 min (5,880 irreducible k-points) and 35 min (16,240 irreducible k-points) on 32 vCPUs.", "Together these used 37 vCPU-hours."]}}